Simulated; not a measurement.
{"formula": "LaMg", "space_group": "Pm-3m", "property": "relaxed structure and ground state", "method": {"name": "PBE+D3", "program": "dft", "in_general": "The crystal is relaxed with density functional theory in a plane-wave PAW code, using PBE+D3, with spin. That is PBE, a GGA functional, with the D3(BJ) correction for dispersion forces. DFT starts from a learned potential's guess (PET-MAD or PET-OMat) where that lies near the starting structure, and from the starting structure too where the guess goes far. A few collinear magnetic orders are tried wherever a moment survives, and the relaxation keeps the starting symmetry unless such an order lowers it. All this is at 0 K, for perfectly ordered crystals, without zero-point energy, spin–orbit coupling or a Hubbard U."}, "structure": {"cell": {"a": 3.901}, "sites": [["La", "1a", 0, 0, 0], ["Mg", "1b", 0.5, 0.5, 0.5]], "relaxed_in": "PBE+D3", "starting_structure": "a measured one from the Crystallography Open Database", "before_relaxation": {"space_group": "Pm-3m", "cell": {"a": 3.97}, "sites": [["La", "1a", 0, 0, 0], ["Mg", "1b", 0.5, 0.5, 0.5]]}}, "values": {"volume_Å3_per_atom": 29.67, "density_g_per_cm3": 4.57, "formation_energy_eV_per_atom": -0.101, "band_gap_eV": 0.0, "magnetic_order": "none"}, "measured": ["Measured at an unlisted temperature: a = 3.970 Å (Iandelli and Palenzona, Journal of the Less-Common Metals 9, 1, 1965; COD 1523871). The relaxed volume is 5.1% smaller."], "notes_on_the_results": {"notes": ["Relaxed LaMg: space group Pm-3m, 2 atoms in the primitive cell, 29.67 Å³ per atom, 4.57 g/cm³", "Neighbours: La has 8 Mg at 3.38 Å and 6 La at 3.90 Å. Mg has 8 La at 3.38 Å [cube]. The shortest Mg–Mg distance is 3.90 Å.", "Formation energy: −0.101 eV per atom, from double hcp La (space group P6_3/mmc) and hcp Mg (space group P6_3/mmc).", "Magnetism: no moments. No lower state came from starting with parallel or opposed spins.", "Band gap (PBE+D3): none, so it is a metal. The density of states at the Fermi level, averaged over about 0.1 eV, is 1.03 per eV per atom."]}, "run_times": {"this_calculation": ["PBE+D3 single point, 9 runs: from 3 s (2 atoms, 128 k-points, spin-polarised) to 5 s (2 atoms, 11×11×11 k-mesh, spin-polarised, light settings) on 4 vCPUs, summing to 32 s.", "PBE+D3 relaxation, 2 runs (2 atoms): 6 s (1,458 k-points, 5 steps) and 6 s (3,456 k-points, 4 steps) on 4 vCPUs.", "PBE+D3 single point with band energies (2 atoms, 686 k-points, bands at 140 k-points): 5 s on 4 vCPUs (Intel Xeon).", "s-dftd3, D3 dispersion energies at several volumes (2 atoms): 2 s on 4 vCPUs (AMD EPYC).", "Together these used 3.4 vCPU-minutes."]}}